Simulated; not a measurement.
{"formula": "Cu4FeGe2S7", "space_group": "C2", "property": "altermagnetism and spin splitting", "method": {"name": "r²SCAN", "program": "dft", "known_error": "Its classing of a given order agreed with a second analysis for all 137 antiferromagnets in our tests, so it is as sure as the calculated order and structure."}, "notes": ["The remaining notes are on the crystal's structure and ground state.", "r²SCAN can choose the wrong magnetic order, or give one to a crystal that really has none."], "caution": "The crystal's structure or ground state is in some doubt; see the notes after the results.", "values": {"is_altermagnet": false, "largest_spin_moment_within_a_sphere_μB": 3.2}, "structure": {"cell": {"a": 11.71, "b": 5.314, "c": 8.343, "beta": 98.54}, "sites": [["Cu", "4c", 0.1424, 0, 0.4332], ["Cu", "4c", 0.2118, 0.5035, 0.1427], ["Fe", "2a", 0, 0.0108, 0], ["Ge", "4c", 0.0753, 0.5198, 0.7167], ["S", "2b", 0, 0.262, 0.5], ["S", "4c", 0.0705, 0.7559, 0.2168], ["S", "4c", 0.1444, 0.2597, 0.9228], ["S", "4c", 0.2171, 0.7514, 0.6445]], "relaxed_in": "r²SCAN", "starting_structure": "a calculated one from the Open Quantum Materials Database"}, "ground_state": {"method": "r²SCAN", "program": "dft", "energy_above_hull_meV_per_atom": 0, "magnetic_order": "antiferromagnetic"}, "notes_on_the_results": {"notes": ["In the calculated order, spins are opposed in all of the Fe–Fe pairs at 5.31 Å and in half at 6.43 Å. The real crystal's pattern can be another.", "It isn't an altermagnet, since a translation takes one spin's atoms to the other's, which makes the two spins' bands the same at every k-point. None of the orders that were searched is one.", "The remaining notes are on the crystal's structure and ground state.", "Without a U, the gap in r²SCAN of a compound with moments on an open d shell can be several times too narrow."]}}